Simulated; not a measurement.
{"formula": "Ca6IrPt", "space_group": "P-31c", "property": "Mössbauer parameters", "of": {"nucleus": "193Ir"}, "method": {"name": "r²SCAN", "program": "dft", "known_error": "These runs use's own PAW data, which differ from the ground state's."}, "notes": ["Spin–orbit coupling is left out, which can move the gradients at and beside Ir and Pt. In our tests it moved some heavy elements' by next to nothing, and Bi's in Bi₂Se₃ by over half."], "values": {"sites": {"Ir": {"isomer_shift_mm_per_s": 2.77, "quadrupole_splitting_mm_per_s": 0.38, "Vzz_1e21_V_per_m2": 2.48, "asymmetry": 0, "Vzz_axis": "along c"}}}, "structure": {"cell": {"a": 6.852, "c": 13.388}, "sites": [["Ca", "12i", 0.0071, 0.3305, 0.1225], ["Ir", "2b", 0, 0, 0], ["Pt", "2c", "1/3", "2/3", 0.25]], "relaxed_in": "r²SCAN", "starting_structure": "a calculated one from the Alexandria database"}, "ground_state": {"method": "r²SCAN", "program": "dft", "energy_above_hull_meV_per_atom": 53, "magnetic_order": null}, "notes_on_the_results": {"notes": ["The parameters are for atoms at rest. Velocities are for the γ ray of 73 keV. The splitting has the sign of eQVzz, for the ground level's tabulated quadrupole moment Q of +751 mb (Stone, IAEA, INDC(NDS)-0833, 2021).", "By Löwdin's projections in the DFT code, Ir's d orbitals hold 8.44 electrons, and dxy + dx²−y² − (dxz + dyz)/2 − dz² is 0.00, with z along the axis of Vzz. These counts move charge from anions to cations, so they compare only between sites with like neighbours, and to about 0.03 electron. A positive imbalance makes Vzz more positive, but uneven p orbitals, which aren't counted, often outweigh it.", "The isomer shift is against Ir metal, from the density at the nucleus by a straight line that is fitted to the measured shifts of 7 sites. So few sites make the known error itself unsure, and five of them are complex ions, which we calculated in salts of our own choice."]}, "run_times": {"this_property": ["r²SCAN single point with electric field gradients (16 atoms, 500 k-points): 1.7 min on 4 vCPUs (Intel Xeon).", "r²SCAN single point with electric field gradients on a coarser k-mesh as a check (16 atoms, 256 k-points): 43 s on 4 vCPUs (AMD EPYC).", "r²SCAN single point (16 atoms, 256 k-points): 9 s on 16 vCPUs (AMD EPYC).", "Together these used 12 vCPU-minutes."]}}